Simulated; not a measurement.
{"formula": "VO2F", "space_group": "Cc", "property": "lattice thermal conductivity", "of": {"temperature_K": 300}, "method": {"name": "the phonons' Boltzmann equation with three-phonon, four-phonon and isotope scattering, and wave-like tunnelling between branches, on forces from r²SCAN", "program": "The DFT code, phono3py 4.13 and FourPhonon 1.3, with our own scripts for the force constants", "known_error": "In our test of r²SCAN near 300 K on 44 crystals that are bonded in three dimensions, it lay typically 13% above single crystals' measured values and 50% above polycrystals', and one in ten was off by a factor of 2."}, "notes": ["The crystal is taken as perfectly ordered, and any mixing of its elements on one kind of site, as in a solid solution, would usually lower the conductivity, and greatly if their masses differ widely.", "The conductivity is a mean over directions, for the perfect lattice as it is at 0 K, whether or not that survives to this temperature.", "The force constants were fitted to the forces in 178 randomly displaced supercells, with Born charges found by perturbation theory with r²SCAN.", "The strongest bonds set the cubic forces' share, which says little of a loosely held atom.", "The carriers' medians are weighted by the heat that each mode carries, and that of the free path needn't be the product of the other two. These medians follow whichever modes still carry the heat, so more scattering can raise them.", "The carriers' speed along a direction is only its part that way, and the figures that name no direction are of the mean.", "Branches are counted from the lowest at each wavevector.", "The phonons' mesh has 1,210 wavevectors, and a listed mode's share of the heat is that of all its equivalent wavevectors together. The modes nearest Γ also stand for the longer waves that the mesh misses, so their shares, and those of the lowest frequencies, depend on the mesh.", "Tunnelling between branches is in the conductivity, and is left out of the shares of the heat and of the medians.", "An element's sites are numbered in the order in which the structure lists them.", "Wavevectors q are in the reciprocal axes of the conventional cell.", "The remaining notes are on the crystal's structure and ground state.", "The gap in r²SCAN is typically 20 to 30% too narrow, by our tests."], "structure": {"cell": {"a": 8.98, "b": 4.993, "c": 5.162, "beta": 122.59}, "sites": [["V", "4a", 0, 0.2336, 0], ["O", "4a", -0.0011, 0.0371, 0.7016], ["O", "4a", 0.2006, 0.3321, 0.1955], ["F", "4a", 0.4137, 0.0355, 0.6915]], "relaxed_in": "r²SCAN", "starting_structure": "a calculated one from the Materials Project"}, "values": {"conductivity_W_per_m_K": 4.7, "conductivity_by_axis_W_per_m_K": {"a": 4.0, "b": 4.2, "c": 6.8}, "principal_conductivities_W_per_m_K": [3.1, 4.2, 6.9], "isotopically_pure_conductivity_W_per_m_K": 4.7, "conductivity_in_100_nm_grains_W_per_m_K": 4.2, "conductivity_by_axis_within_one_100_nm_grain_W_per_m_K": {"a": 3.5, "b": 3.7, "c": 6.0}, "frequency_below_which_heat_is_carried_in_100_nm_grains_cm-1": {"50%": 113, "90%": 497}, "percent_of_heat_by_the_lowest_three_branches_in_100_nm_grains": 58, "lattice_thermal_diffusivity_mm2_per_s": 1.9, "isochoric_heat_capacity_MJ_per_m3_K": 2.52, "heat_carriers": {"median_free_path_nm": 6.3, "median_speed_km_per_s": 3.2, "median_lifetime_ps": 2.0, "percent_of_heat_capacity_that_carries_half_the_heat": 4.4}, "heat_carriers_along_the_best_direction": {"median_speed_km_per_s": 2.9, "median_lifetime_ps": 2.0, "percent_of_heat_capacity_that_carries_half_the_heat": 2.3}, "heat_carriers_along_the_worst_direction": {"median_speed_km_per_s": 2.0, "median_lifetime_ps": 1.9, "percent_of_heat_capacity_that_carries_half_the_heat": 2.1}, "frequency_below_which_heat_is_carried_cm-1": {"50%": 104, "90%": 426}, "percent_of_heat_by_frequency_cm-1": {"0 to 100": 47, "100 to 200": 31, "200 to 300": 6, "300 to 400": 6, "400 to 500": 2, "500 to 600": 1, "600 to 700": 2, "700 to 800": 3, "over 800": 3}, "percent_of_heat_by_branch": {"1": 20, "2": 25, "3": 17, "4": 7, "5": 7, "6": 2, "7 to 24": 22}, "modes_that_carry_the_most_heat": [{"branch": 3, "at": "q = (0, 0, 1/11)", "equivalent_wavevectors": 2, "frequency_cm-1": 46, "speed_km_per_s": 6.5, "lifetime_ps": 13, "percent_of_heat": 1.8}, {"branch": 2, "at": "q = (1/5, 0, −1/11)", "equivalent_wavevectors": 2, "frequency_cm-1": 37, "speed_km_per_s": 4.9, "lifetime_ps": 15, "percent_of_heat": 1.2}, {"branch": 3, "at": "q = (1/5, 0, −1/11)", "equivalent_wavevectors": 2, "frequency_cm-1": 37, "speed_km_per_s": 5.8, "lifetime_ps": 8.7, "percent_of_heat": 1.0}, {"branch": 1, "at": "q = (1/5, 0, 0)", "equivalent_wavevectors": 2, "frequency_cm-1": 27, "speed_km_per_s": 3.4, "lifetime_ps": 27, "percent_of_heat": 1.0}, {"branch": 2, "at": "q = (0, 0, 1/11)", "equivalent_wavevectors": 2, "frequency_cm-1": 32, "speed_km_per_s": 4.8, "lifetime_ps": 14, "percent_of_heat": 1.0}, {"branch": 2, "at": "q = (0, 1/11, 1/11)", "equivalent_wavevectors": 4, "frequency_cm-1": 35, "speed_km_per_s": 3.4, "lifetime_ps": 17, "percent_of_heat": 1.0}, {"branch": 3, "at": "q = (1/5, 1/11, −1/11)", "equivalent_wavevectors": 4, "frequency_cm-1": 58, "speed_km_per_s": 6.0, "lifetime_ps": 5.0, "percent_of_heat": 1.0}, {"branch": 1, "at": "q = (0, 1/11, 0)", "equivalent_wavevectors": 2, "frequency_cm-1": 17, "speed_km_per_s": 4.0, "lifetime_ps": 23, "percent_of_heat": 1.0}], "heat_capacity_weighted_anharmonic_linewidth_percent_of_frequency": 3.1, "cubic_forces_at_classical_thermal_displacements_percent_of_harmonic": 15, "four_phonon_percent_of_heat_carrying_phonons_scattering": 10, "tunnelling_percent_of_conductivity": 10}, "ground_state": {"method": "r²SCAN", "program": "dft", "energy_above_hull_meV_per_atom": 4, "magnetic_order": "none"}, "notes_on_the_results": {"notes": ["The direction of the lowest principal value lies 4° from the normal to b and c.", "The conductivity would be 11% higher without four-phonon scattering, and 3% lower in the relaxation-time approximation.", "Our own correction for the longest sound waves, which phono3py's mesh samples poorly, gives 7% of the conductivity.", "The grains' walls are taken to scatter every phonon. The conductivity in grains includes 0.47 W/(m K) of tunnelling, which was calculated again with the walls' scattering added to the modes' widths. The values by axis within one grain include tunnelling.", "Tunnelling isn't calculated again for the mean values without four-phonon scattering and with one isotope of each element, but is held at 0.47 W/(m K).", "By the fitted force constants, the lowest optical mode at Γ is 80 cm⁻¹, with 48% of its kinetic energy on F and 48% on O (31% on O1 and 16% on O2); and the lowest mode of the waves that double the cell, at q = (1/2, 1/2, 1/2), is 86 cm⁻¹, with 61% of its kinetic energy on O (36% on O1 and 25% on O2) and 36% on V. A mode can be low because its atoms are heavy, so these shares needn't show which atom is held most loosely.", "A separate calculation of its harmonic spectrum, by frozen waves, found no imaginary mode at its own wavevectors."]}, "run_times": {"this_property": ["Drawing of randomly displaced supercells: 1 s on 4 vCPUs (AMD EPYC).", "r²SCAN single point, 136 runs: from 10 s (24 atoms, 18 k-points) to 26 s (40 atoms, 12 k-points) on 4 vCPUs (AMD EPYC), summing to 40 min.", "r²SCAN single point, 46 runs: from 6 s (32 atoms, 24 k-points) to 16 s (40 atoms, 16 k-points) on 16 vCPUs (AMD EPYC), summing to 8.1 min.", "r²SCAN DFPT permittivity and Born charges with their ground state (8 atoms, 144 k-points, further k-points of its own for the field's response): 25 s on 16 vCPUs (AMD EPYC).", "phono3py and FourPhonon, phonon Boltzmann transport with three-phonon scattering and randomly sampled four-phonon processes, after a fit of force constants to given forces (8 atoms, 1,210 three-phonon q-points): 6.2 min on 16 vCPUs (Intel Xeon).", "Together these used 6.6 vCPU-hours."]}}